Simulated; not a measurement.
{"formula": "FrAm2F8", "space_group": "C2/m", "property": "Bader charges", "method": {"name": "r²SCAN, with Bader's analysis of the density", "program": "our DFT code", "known_error": "In our tests on over 100 crystals, our DFT code's and VASP's mean charges of an element differed by 0.01 e in the median, and by about 0.3 e at most, in perchlorates, where our DFT code's match a calculation with all the electrons."}, "notes": ["A Bader charge is not an oxidation state: in a salt it's usually smaller, and in an alloy it also counts how the atoms share the space.", "Our own script averages the atoms' charges, and gives any maximum of the density on a bond between two like atoms of a non-metal or metalloid to those atoms.", "Electrons between the atoms, as in an electride, count as an atom's unless the density has a maximum there.", "The values leave out spin–orbit coupling.", "The remaining notes are on the crystal's structure and ground state.", "Nearly all the compounds of Am and Fr from which the hull is built are copies of like elements' compounds, so a missing competing phase is likelier than usual.", "A partly filled 5f shell has several states in r²SCAN, and a calculation can end in one that is up to 0.1 eV per atom above the lowest, with another gap and another ranking of the magnetic orders. In our tests against measurement, r²SCAN bound trivalent americium too weakly, by about 0.8 eV for each Am atom, and tetravalent by 0.4. So it can make americium divalent where it really isn't.", "The ground state's moments on americium are the spins alone, without the orbital moments that spin–orbit coupling brings. In trivalent americium, the usual kind, the orbital moment cancels the spin, so americium may really have no moment.", "r²SCAN can give a metal moments that are too large, or that the real one lacks, and can choose the wrong order."], "caution": "The crystal's structure or ground state is in some doubt; see the notes after the results.", "structure": {"cell": {"a": 7.097, "b": 11.467, "c": 4.511, "beta": 95.03}, "sites": [["Fr", "2a", 0, 0, 0], ["Am", "4h", 0, 0.3294, 0.5], ["F", "4g", 0, 0.2853, 0], ["F", "4i", 0.4113, 0, 0.2542], ["F", "8j", 0.1899, 0.1528, 0.5547]], "relaxed_in": "r²SCAN", "starting_structure": "a guess, made by putting other elements into another crystal's structure, with its cell estimated from like compounds, by learned potentials and a fit to DFT's volumes"}, "values": {"mean_charges_e": {"Fr": 0.96, "Am": 2.56, "F": -0.76}, "mean_basin_volumes_Å3": {"Fr": 35.6, "Am": 15.9, "F": 14.4}}, "ground_state": {"method": "r²SCAN", "program": "our DFT code", "energy_above_hull_meV_per_atom": 0, "magnetic_order": "ferromagnetic", "kind_of_order_is_decided_in_this_method": false}, "notes_on_the_results": {"notes": ["The remaining notes are on the crystal's structure and ground state.", "The magnetic order is undecided, since the lowest states are too close to rank with confidence.", "The ground state's Fermi level lies less than 0.1 eV above a gap of about 0.4 eV, with 1 electron between them for every 11 atoms, and less than 0.1 eV below a gap of about 0.5 eV, with 1 hole between them for every 11 atoms. r²SCAN puts the filled 5f levels of americium too high and the empty ones too low, which can close a gap, and then makes its magnetic order unreliable. Such salts are usually insulators, so the real crystal may well have a gap."]}, "run_times": {"this_property": ["Our DFT code, r²SCAN single point with Bader charges (11 atoms, 480 k-points, spin-polarised): 90 s on 16 vCPUs (Intel Xeon)."]}}